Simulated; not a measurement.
{"formula": "Ca3Zn8Ga", "space_group": "R3m", "property": "Bader charges", "method": {"name": "r²SCAN, with Bader's analysis of the density", "program": "our DFT code", "known_error": "In our tests on over 100 crystals, our DFT code's and VASP's mean charges of an element differed by 0.01 e in the median, and by about 0.3 e at most, in perchlorates, where our DFT code's match a calculation with all the electrons."}, "notes": ["Sites are numbered by element in the order of the structure's list, and are given only where an element's atoms differ by 0.05 e or more.", "A Bader charge is not an oxidation state: in a salt it's usually smaller, and in an alloy it also counts how the atoms share the space.", "Our own script averages the atoms' charges, and gives any maximum of the density on a bond between two like atoms of a non-metal or metalloid to those atoms.", "Electrons between the atoms, as in an electride, count as an atom's unless the density has a maximum there."], "values": {"mean_charges_e": {"Ca": 1.3, "Zn": -0.45, "Ga": -0.32}, "charges_of_unlike_sites_e": {"Zn1": -0.24, "Zn2": -0.62, "Zn3": -0.5, "Zn4": -0.4}, "mean_basin_volumes_Å3": {"Ca": 14.0, "Zn": 19.8, "Ga": 23.3}}, "structure": {"cell": {"a": 5.42, "c": 26.343}, "sites": [["Ca", "3a", 0, 0, 0], ["Ca", "3a", 0, 0, 0.1266], ["Ca", "3a", 0, 0, 0.5085], ["Zn", "3a", 0, 0, 0.315], ["Zn", "3a", 0, 0, 0.8159], ["Zn", "9b", 0.1659, 0.8341, 0.3977], ["Zn", "9b", 0.1662, 0.8338, 0.8987], ["Ga", "3a", 0, 0, 0.6334]], "relaxed_in": "r²SCAN", "starting_structure": "a calculated one from the Alexandria database"}, "ground_state": {"method": "r²SCAN", "program": "our DFT code", "energy_above_hull_meV_per_atom": 124, "magnetic_order": "none"}, "run_times": {"this_property": ["Our DFT code, r²SCAN single point with Bader charges (12 atoms, 500 k-points): 1.8 min on 4 vCPUs (Intel Xeon)."]}}